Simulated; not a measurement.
{"formula": "Y5Ag2In", "space_group": "I4/mcm", "property": "Bader charges", "method": {"name": "r²SCAN, with Bader's analysis of the density", "program": "our DFT code", "known_error": "In our tests on over 100 crystals, our DFT code's and VASP's mean charges of an element differed by 0.01 e in the median, and by about 0.3 e at most, in perchlorates, where our DFT code's match a calculation with all the electrons."}, "notes": ["Sites are numbered by element in the order of the structure's list, and are given only where an element's atoms differ by 0.05 e or more.", "A Bader charge is not an oxidation state: in a salt it's usually smaller, and in an alloy it also counts how the atoms share the space.", "Our own script averages the atoms' charges, and gives any maximum of the density on a bond between two like atoms of a non-metal or metalloid to those atoms.", "Electrons between the atoms, as in an electride, count as an atom's unless the density has a maximum there."], "caution": "The crystal's structure or ground state is in some doubt; see the notes after the results.", "values": {"mean_charges_e": {"Y": 1.35, "Ag": -1.95, "In": -2.5}, "charges_of_unlike_sites_e": {"Y1": 1.42, "Y2": 1.34}, "mean_basin_volumes_Å3": {"Y": 20.2, "Ag": 33.9, "In": 45.7}, "electrons_outside_the_atoms_per_formula_unit": 0.37}, "structure": {"cell": {"a": 8.045, "c": 13.483}, "sites": [["Y", "4c", 0, 0, 0], ["Y", "16l", 0.1568, 0.6568, 0.1483], ["Ag", "8h", 0.3678, 0.8678, 0], ["In", "4a", 0, 0, 0.25]], "relaxed_in": "r²SCAN", "starting_structure": "a calculated one from the Alexandria database"}, "ground_state": {"method": "r²SCAN", "program": "our DFT code", "energy_above_hull_meV_per_atom": 27, "magnetic_order": "ferromagnetic", "kind_of_order_is_decided_in_this_method": false}, "notes_on_the_results": {"notes": ["The density has maxima away from the nuclei, whose 0.37 electrons per formula unit belong to no atom.", "The remaining notes are on the crystal's structure and ground state.", "The magnetic order is undecided, since the lowest states are too close to rank with confidence. DFT often gives a metal weak moments that the real one lacks, so this one's may not be real."]}, "run_times": {"this_property": ["Our DFT code, r²SCAN single point with Bader charges (16 atoms, 200 k-points, spin-polarised): 65 s on 16 vCPUs (AMD EPYC)."]}}